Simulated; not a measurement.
{"formula": "LiAuF6", "space_group": "R-3", "property": "orbital make-up of the electronic states", "method": {"name": "r²SCAN, with Löwdin's projections of the states", "program": "our DFT code", "known_error": "In our tests on 61 crystals, our DFT code and VASP agreed within 0.05 eV on a centre and 1 point on a share nine times in ten, but another choice of orbitals often changes a share by 10 to 60% of itself, and typically moves a centre by 0.1 eV, or by 0.3 for an early metal's d and 0.7 for a metal's p."}, "notes": ["Our DFT code projects the states on free atoms' orbitals, made orthogonal by Löwdin's method, and our own script averages over energy, so counts and shares are approximate.", "A shell's centre is the mean energy of the middle 80% of its filled states, over all its element's atoms, and its marks are the means around their 10% and 90% points. Its count includes its share of the bonds, so a formally empty shell has one too.", "What a shell has below the lowest energy that is counted, as in the 2s bands of N, O and F, is left out, so its count can be short.", "Energies are from the valence-band top, and states are counted down to −12 eV. A shell may have gaps between its marks, so its centre is a mean and needn't be a level. Weight in a distant band can pull a mark far out, and the centre too.", "The shares of the highest filled and the lowest empty state are means over any states that are degenerate with them. Those within 0.3 eV can differ, since a flatter band nearby can outweigh that state.", "The rest of the states lies in shells that aren't named, such as most elements' outer s, or in no orbital, as between the atoms. Most metals' empty p shells aren't projected on, so their neighbours' counts and shares take in part of that weight.", "These states are calculated without spin–orbit coupling, which would split Au 5d.", "The remaining notes are on the crystal's structure and ground state.", "In our tests on compounds of Rh, Ir, Pd, Pt or Au with oxygen or a halogen, the gap in r²SCAN was typically 30 to 50% narrower than HSE06's, which may itself be too wide."], "structure": {"cell": {"a": 4.961, "c": 13.644}, "sites": [["Li", "3a", 0, 0, 0], ["Au", "3b", 0, 0, 0.5], ["F", "18f", 0.0125, 0.3615, 0.248]], "relaxed_in": "r²SCAN", "starting_structure": "a calculated one from the Materials Project"}, "values": {"filled_shells": {"Au 5d": {"electrons_per_atom": 7.9, "centre_eV": -5.11, "lower_mark_eV": -6.8, "upper_mark_eV": -0.4}, "F 2p": {"electrons_per_atom": 5.5, "centre_eV": -2.18, "lower_mark_eV": -5.4, "upper_mark_eV": -0.6}}, "shares_within_0.3_eV_of_the_valence_band_top_percent": {"F 2p": 76, "Au 5d": 23, "the rest": 1}, "shares_within_0.3_eV_of_the_conduction_band_bottom_percent": {"F 2p": 55, "Au 5d": 42, "the rest": 4}, "shares_of_the_highest_filled_state_percent": {"F 2p": 77, "Au 5d": 23, "the rest": 1}, "shares_of_the_lowest_empty_state_percent": {"F 2p": 53, "Au 5d": 42, "the rest": 5}}, "ground_state": {"method": "r²SCAN", "program": "our DFT code", "energy_above_hull_meV_per_atom": 0, "magnetic_order": "none"}, "run_times": {"this_property": ["Our DFT code, r²SCAN single point with density of states (8 atoms, 6×6×6 k-mesh, 14×14×14 k-mesh for the density of states): 9 s on 16 vCPUs (AMD EPYC)."]}}